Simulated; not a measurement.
{"formula": "Ca4Ru2O9", "space_group": "P2_1/c", "property": "dielectric response", "method": {"name": "r²SCAN finite displacements for the vibrations and the Born charges, by forces and Berry phases, and HSE06 perturbation theory for the electronic permittivity, at 0 K, in its magnetic order", "program": "dft", "known_error": "In our tests of this method on magnetic insulators in which HSE06 gave a value, most of them with a U, the electronic permittivity was typically 5% from the measured one (12 crystals, whose mean errors reached 10%), and the static one typically 7% (15, many measured at room temperature, whose mean errors reached 21%), but no tested crystal had a moment on a 4d or 5d metal."}, "notes": ["Perturbation theory here doesn't take r²SCAN with spin, so the electronic permittivity is HSE06's, on the same structure.", "The indices and the reflectance, at normal incidence, hold well below the gap and above the vibrations, and the polarisability is by Clausius and Mossotti's relation. A single permittivity is a mean over directions, and the single index and the reflectance follow from the mean electronic permittivity. The principal indices are listed lowest first, and the birefringence is their spread.", "Tensors have x along a and y in the plane of a and b, and a Born tensor is that of the atom at its site's listed position, with a row for each direction of the field. An element's sites are numbered in the structure's order.", "The listed frequencies are harmonic, at Γ and transverse, with each degenerate set given once. Stability away from Γ wasn't calculated.", "The remaining notes are on the crystal's structure and ground state.", "r²SCAN can choose the wrong magnetic order, or give one to a crystal that really has none."], "caution": "Some of these results are doubtful; see the notes after them.", "structure": {"cell": {"a": 13.525, "b": 5.683, "c": 9.541, "beta": 90.92}, "sites": [["Ca", "2a", 0, 0, 0], ["Ca", "2b", 0.5, 0, 0], ["Ca", "4e", 0.0799, 0.0596, 0.332], ["Ca", "4e", 0.2553, 0.5631, 0.512], ["Ca", "4e", 0.4085, 0.059, 0.6641], ["Ru", "4e", 0.1689, 0.5033, 0.1734], ["Ru", "4e", 0.3299, 0.0064, 0.3395], ["O", "4e", 0.0588, 0.1767, 0.6091], ["O", "4e", 0.0938, 0.717, 0.6499], ["O", "4e", 0.1291, 0.0395, 0.8594], ["O", "4e", 0.2151, 0.535, 0.9709], ["O", "4e", 0.2503, 0.2043, 0.2009], ["O", "4e", 0.2847, 0.7062, 0.2363], ["O", "4e", 0.3679, 0.2175, 0.9349], ["O", "4e", 0.4049, 0.6815, 0.966], ["O", "4e", 0.4403, 0.0367, 0.2191]], "relaxed_in": "r²SCAN", "starting_structure": "a guess, made by putting other elements into another crystal's structure, and relaxing or resizing it with learned potentials"}, "values": {"static_permittivity": 19.7, "electronic_permittivity": 5.21, "ionic_permittivity": 14.5, "refractive_index": 2.28, "principal_refractive_indices": [2.243, 2.283, 2.321], "birefringence": 0.078, "reflectance_below_the_gap": 0.153, "electronic_polarisability_Å3_per_formula_unit": 25.6, "static_permittivity_tensor": [[18.7, 0, -2.0], [0, 18.7, 0], [-2.0, 0, 21.6]], "electronic_permittivity_tensor": [[5.03, 0, -0.01], [0, 5.39, 0], [-0.01, 0, 5.21]], "born_charges_e": [{"site": "Ca1", "mean": 3.32, "tensor": [[3.53, 0.5, 0.6], [-0.38, 3.23, -0.26], [-0.6, 0.1, 3.2]]}, {"site": "Ca2", "mean": 3.42, "tensor": [[3.84, 0.24, -0.69], [-0.33, 3.36, -0.18], [0.61, 0.37, 3.05]]}, {"site": "Ca3", "mean": 2.47, "tensor": [[2.92, 0.29, -0.07], [0.19, 2.4, 0.13], [0.09, -0.12, 2.08]]}, {"site": "Ca4", "mean": 2.4, "tensor": [[1.37, -0.08, -0.02], [-0.35, 2.95, 0.03], [0.03, 0.1, 2.87]]}, {"site": "Ca5", "mean": 2.48, "tensor": [[2.95, -0.07, 0.21], [0.04, 2.1, 0.32], [-0.03, 0.46, 2.38]]}, {"site": "Ru1", "mean": 6.12, "tensor": [[5.51, -0.22, -0.4], [0.37, 6.53, 0.14], [0.61, -0.54, 6.32]]}, {"site": "Ru2", "mean": 6.24, "tensor": [[5.55, 0.42, 0.4], [-0.24, 6.63, -0.26], [-0.72, 0.08, 6.53]]}, {"site": "O1", "mean": -2.55, "tensor": [[-3.21, 0.96, -0.64], [1.14, -2.49, 0.48], [-0.72, 0.56, -1.95]]}, {"site": "O2", "mean": -2.51, "tensor": [[-2.47, -1.24, -0.19], [-1.24, -3.41, -0.22], [-0.29, -0.4, -1.65]]}, {"site": "O3", "mean": -2.37, "tensor": [[-1.87, 0.17, 0.81], [0.3, -1.62, -0.15], [0.77, -0.25, -3.62]]}, {"site": "O4", "mean": -2.68, "tensor": [[-2.38, 0.02, 1.36], [0, -1.39, -0.2], [1.53, 0.01, -4.27]]}, {"site": "O5", "mean": -2.65, "tensor": [[-2.04, 1.25, -0.68], [1.45, -3.66, 1.09], [-0.74, 0.96, -2.25]]}, {"site": "O6", "mean": -2.68, "tensor": [[-2.18, -1.12, -0.65], [-1.37, -3.73, -1.28], [-0.62, -1.29, -2.14]]}, {"site": "O7", "mean": -2.45, "tensor": [[-1.78, 0.7, -0.45], [0.64, -3.38, 1.05], [-0.39, 0.98, -2.19]]}, {"site": "O8", "mean": -2.53, "tensor": [[-2.5, -0.89, -0.87], [-0.86, -2.61, -0.85], [-0.8, -0.71, -2.49]]}, {"site": "O9", "mean": -2.64, "tensor": [[-3.55, -0.14, 1.22], [0.13, -1.62, 0.2], [1.3, 0.25, -2.76]]}], "infrared_active_frequencies_cm-1": [90, 91, 97, 100, 109, 119, 123, 132, 133, 136, 143, 150, 151, 154, 162, 171, 172, 174, 177, 188, 191, 194, 206, 209, 211, 214, 224, 226, 227, 231, 236, 239, 247, 254, 260, 270, 275, 277, 277, 283, 284, 295, 297, 298, 302, 305, 308, 316, 316, 317, 332, 334, 338, 345, 359, 360, 363, 369, 375, 376, 380, 384, 387, 393, 402, 410, 418, 429, 431, 443, 454, 457, 467, 473, 475, 489, 490, 504, 532, 553, 555, 600, 603, 608, 615, 621, 629, 631, 642, 716, 722, 738, 749], "permittivity_that_each_adds": [0.0, 0.0, 0.0, 0.0, 0.31, 0.89, 0.03, 0.02, 0.03, 0.01, 0.03, 0.1, 0.09, 0.06, 0.01, 0.09, 0.0, 0.72, 0.01, 0.62, 0.01, 0.28, 0.52, 0.16, 0.23, 0.02, 0.04, 0.09, 0.04, 0.2, 0.05, 0.08, 0.18, 0.22, 0.06, 0.4, 0.0, 0.11, 0.96, 0.39, 0.5, 0.04, 0.01, 0.03, 0.1, 0.32, 0.01, 0.01, 0.05, 0.45, 0.12, 0.02, 0.03, 0.04, 1.22, 0.14, 0.03, 0.26, 0.01, 0.24, 0.1, 0.44, 0.02, 0.38, 0.01, 0.21, 0.05, 0.08, 0.15, 0.02, 0.02, 0.03, 0.01, 0.0, 0.0, 0.0, 0.4, 0.3, 0.01, 0.0, 0.66, 0.23, 0.06, 0.07, 0.18, 0.18, 0.02, 0.1, 0.0, 0.06, 0.0, 0.0, 0.01], "other_optical_frequencies_cm-1": [84, 90, 103, 116, 124, 125, 130, 141, 143, 143, 149, 150, 160, 163, 168, 170, 178, 180, 195, 201, 201, 206, 211, 213, 218, 221, 224, 226, 242, 248, 250, 251, 255, 258, 261, 267, 283, 295, 299, 301, 312, 312, 314, 328, 335, 340, 345, 355, 363, 367, 370, 379, 386, 388, 390, 403, 410, 418, 427, 432, 442, 451, 451, 461, 462, 470, 489, 493, 504, 520, 540, 598, 603, 611, 618, 620, 630, 664, 684, 719, 731, 751, 758, 762], "highest_polar_longitudinal_frequency_cm-1": 775}, "ground_state": {"method": "r²SCAN", "program": "dft", "energy_above_hull_meV_per_atom": 0, "magnetic_order": "antiferromagnetic"}, "notes_on_the_results": {"notes": ["Of the 14.5 that the ions add to the mean permittivity, 1.22 comes from the vibration at 359 cm⁻¹ (kinetic energy 58% O, 23% Ru and 19% Ca). The lowest vibration that adds 0.1 or more is at 109 cm⁻¹ (43% O, 36% Ca and 21% Ru), and adds 0.31. The polar vibrations' mean frequency, weighted by what each adds and taken over inverse squares, is 231 cm⁻¹.", "The lowest optical vibration's kinetic energy is 47% Ru, 27% Ca and 26% O, and the highest one's 93% O.", "Where the gap without exact exchange is narrow or closed, as it is here, HSE06's electronic permittivity can be far off.", "The structure's symmetry forbids piezoelectricity.", "For comparison, the crystal was relaxed again and calculated wholly in PBEsol, with a U of 3.5 eV on Ru. Its volume there is 1.4% smaller. Its gap on the k-mesh is then 1.30 eV. That gives a mean electronic permittivity of 6.80 and a static one of 21.2, with the lowest vibration at 82 cm⁻¹. That relaxation, and any run in PBEsol with phonons or Berry phases, count in this record's times, but not in its values.", "The remaining notes are on the crystal's structure and ground state.", "Without a U, the gap in r²SCAN of a compound with moments on an open d shell can be several times too narrow.", "The ground state leaves out spin–orbit coupling, which is strong on Ru, and can change or remove the moments, and with them the order and any gap."]}, "run_times": {"this_property": ["r²SCAN finite-difference Γ-point phonons with their ground state (60 atoms, 36 k-points, spin-polarised): 4.1 h on 16 vCPUs (Intel Xeon).", "r²SCAN single point with Berry-phase polarisation, 91 runs (60 atoms, 84 k-points, spin-polarised): 2.0 to 10 min each on 16 vCPUs, summing to 7.2 h.", "HSE06 single point (60 atoms, 12 k-points, spin-polarised): 6.3 min on 16 vCPUs (Intel Xeon).", "HSE06 DFPT permittivity and Born charges with their ground state (60 atoms, 12 k-points, spin-polarised): 4.0 h on 32 vCPUs (Intel Xeon).", "PBEsol+U single point, 2 runs (60 atoms, spin-polarised): 31 s (16 k-points) and 2.0 min (60 k-points) on 16 vCPUs (Intel Xeon).", "PBEsol+U relaxation (60 atoms, 16 k-points, spin-polarised, 5 steps): 3.0 min on 16 vCPUs (Intel Xeon).", "PBEsol+U single point with band energies, 3 runs (60 atoms, 60 k-points, spin-polarised): from 71 s (bands at 15 k-points) to 1.9 min (bands at 48 k-points) on 16 vCPUs (AMD EPYC), summing to 4.2 min.", "PBEsol+U DFPT Γ-point phonons, permittivity and Born charges with their ground state (60 atoms, 36 k-points, further k-points of its own for the field's response, spin-polarised): 84 min on 16 vCPUs (Intel Xeon).", "Together these used 335 vCPU-hours."]}}